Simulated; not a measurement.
{"material": "amorphous Si₇₃Mg₂₁Al₆ oxide", "family": "silicate glasses and oxynitrides", "design": {"base": "Si", "second": "Al", "second_percent": 6, "third": "Mg", "third_percent": 21, "fourth": null, "fourth_percent": 0, "nitrogen": 0}, "nominal_atomic_percent": {"Al": 2.17, "Mg": 7.61, "O": 63.77, "Si": 26.45}, "method": "One cell of this glass, which learned potentials quenched from the melt and DFT then relaxed. One cell's values scatter about the glass's. Springs kept the hot anions from pairing. So fast a quench leaves more disorder than a real glass has, and the composition may really crystallise or unmix. VASP then calculated the cells in r²SCAN+rVV10 at one k-point, without spin. A cell counts as relaxed if no force is over 0.15 eV/Å. A learned potential proposes how the ions follow a strain or a field, and directions in which it slides are pinned. That can leave one cell's modulus a fifth too high. The moduli are Voigt's averages, an upper bound. Neighbours are counted within 1.32 times the cation's usual distance to its three nearest anions, and their means are over the cations. The mean bond length averages each kind of bond's median. The formation energy is from the elements' crystals and molecules, whose runs had their own cutoff and k-meshes, with no correction. The electrons' responses are plain r²SCAN's. The spectrum is of independent electrons on a finer mesh, with the empty bands raised by HSE06's shift. Tauc's line is fitted where α is 30,000 to 200,000 per cm, and no gap is given where it ends well below the cells' lowest transitions. The index is at 633 nm, from ε∞ in a finite field, with that spectrum's dispersion.", "check_against_measurements": {"summary": "Against measurements on dense films and bulk glasses of oxides and oxynitrides, this method's mean error, and its root-mean-square error in a change, were: density 1% low and 5% (45 cases); Young's modulus 18% low and 21% (29 cases); index 1% high and 3% (34 cases); dielectric constant κ 3% low and 37% (76 cases); Tauc gap 13% low and 23% (31 cases, and 1 with no value). Over amorphous materials of all sorts, they were 1% high and 2% for 50 bond lengths, and 1% high and 13% for 53 coordination numbers. No formation energy or thermal conductivity was compared.", "properties": {"density": {"bar": "met", "least_change_taken_as_resolved": "12%"}, "Young's modulus": {"bar": "missed, with an error in a change of 21% (23% among films), against a bar of 11% and 64% for predicting no change", "least_change_taken_as_resolved": "26%"}, "refractive index": {"bar": "missed, with an error in a change of 4.1% among films, against a bar of 3.5% and 19% for predicting no change", "least_change_taken_as_resolved": "7%"}, "dielectric constant κ": {"bar": "missed, with an error in a change of 37% (45% among films), against a bar of 15% and 90% for predicting no change", "least_change_taken_as_resolved": "45%"}, "Tauc gap": {"bar": "missed, with an error in a change of 23%, against a bar of 9% and 39% for predicting no change", "least_change_taken_as_resolved": "26%"}, "mean bond length": {"bar": "missed, with an error in a change of 2.7% among films, against a bar of 2% and 22% for predicting no change", "least_change_taken_as_resolved": "4%"}, "mean coordination number": {"bar": "missed, with an error in a change of 13% (15% among films), against a bar of 10% and 69% for predicting no change", "least_change_taken_as_resolved": "17%"}}}, "atoms_in_the_cell": {"Al": 2, "Mg": 7, "O": 62, "Si": 26}, "density_g_per_cm3": 2.536, "youngs_modulus_gpa": 87.048, "mean_coordination": 4.143, "mean_bond_length_angstrom": 1.721, "formation_energy_ev_per_atom": -2.977, "bulk_modulus_gpa": 58.838, "shear_modulus_gpa": 34.724, "failures": [], "structure_from_the_learned_potential": {"cubic_cell_side_angstrom": 10.893, "positions_angstrom": {"Al": [[3.632, 2.416, 8.079], [7.738, 5.614, 8.72]], "Mg": [[5.273, 7.82, 5.528], [9.355, 10.286, 5.412], [2.012, 8.505, 8.431], [4.426, 5.882, 8.329], [8.163, 10.284, 0.898], [1.145, 0.701, 8.785], [1.022, 10.232, 0.763]], "O": [[8.41, 9.684, 7.26], [0.265, 10.739, 5.167], [1.858, 8.769, 10.448], [5.164, 7.157, 0.973], [0.046, 4.178, 9.664], [2.892, 10.456, 5.069], [10.837, 5.92, 5.285], [8.314, 6.676, 7.431], [0.321, 6.815, 10.037], [6.83, 2.837, 6.235], [4.492, 9.443, 6.616], [7.229, 8.239, 5.154], [5.56, 7.986, 3.435], [10.39, 10.666, 8.839], [6.141, 5.889, 9.651], [2.35, 3.352, 0.573], [8.027, 6.802, 3.081], [3.927, 2.025, 9.758], [1.707, 0.871, 10.687], [6.316, 1.684, 8.673], [3.979, 7.797, 8.593], [4.719, 3.724, 4.909], [8.783, 5.8, 10.065], [10.162, 1.661, 3.414], [6.386, 8.107, 7.435], [1.793, 2.567, 8.319], [7.684, 9.224, 2.403], [9.968, 2.703, 1.072], [4.554, 6.142, 6.231], [5.716, 0.262, 2.931], [9.576, 8.221, 5.749], [3.955, 1.231, 6.873], [6.798, 5.166, 1.466], [2.421, 4.788, 5.305], [2.354, 6.186, 0.682], [4.397, 9.553, 1.445], [5.355, 10.079, 9.029], [7.866, 10.684, 9.69], [3.766, 1.241, 1.376], [4.042, 4.02, 7.429], [8.917, 4.323, 2.82], [0.737, 7.985, 1.662], [0.906, 4.869, 7.384], [7.744, 3.916, 8.344], [4.504, 4.733, 0.326], [0.278, 3.253, 5.391], [1.053, 7.722, 6.993], [6.693, 2.45, 3.671], [7.848, 0.188, 4.606], [8.039, 1.071, 2.035], [6.038, 0.404, 0.317], [10.095, 10.882, 1.164], [2.303, 10.353, 7.789], [1.799, 1.596, 3.871], [8.617, 1.38, 7.653], [0.627, 3.815, 2.911], [1.612, 10.039, 2.855], [3.112, 7.775, 2.811], [2.601, 4.902, 9.377], [10.537, 5.327, 1.047], [6.875, 4.885, 4.284], [0.931, 8.029, 4.355]], "Si": [[4.949, 0.176, 1.537], [0.871, 4.72, 5.79], [10.288, 5.511, 10.351], [10.242, 4.057, 1.949], [9.65, 1.347, 1.905], [0.52, 2.569, 3.946], [7.124, 0.917, 3.432], [7.413, 2.504, 7.711], [2.928, 1.862, 0.124], [0.164, 7.499, 5.718], [3.918, 4.688, 5.911], [8.058, 8.089, 6.68], [5.759, 5.76, 0.367], [3.353, 10.666, 6.606], [1.314, 4.074, 8.683], [8.909, 10.811, 8.363], [6.308, 3.454, 4.837], [2.921, 4.786, 0.108], [1.558, 0.035, 4.3], [7.258, 8.16, 3.475], [7.621, 5.263, 2.888], [1.609, 8.38, 2.987], [4.551, 8.104, 2.129], [6.288, 0.36, 9.601], [1.353, 7.41, 0.244], [5.086, 8.83, 8.045]]}}, "structure_relaxed_by_dft": {"cubic_cell_side_angstrom": 10.842, "positions_angstrom": {"Al": [[3.617, 2.407, 8.039], [7.704, 5.587, 8.674]], "Mg": [[5.219, 7.79, 5.483], [9.338, 10.246, 5.401], [2.0, 8.471, 8.378], [4.387, 5.849, 8.28], [8.141, 10.216, 0.872], [1.139, 0.691, 8.729], [1.011, 10.174, 0.733]], "O": [[8.366, 9.626, 7.24], [0.296, 10.706, 5.155], [1.882, 8.734, 10.392], [5.142, 7.112, 0.946], [0.015, 4.17, 9.625], [2.921, 10.389, 5.021], [10.745, 5.885, 5.242], [8.292, 6.614, 7.371], [0.322, 6.802, 9.971], [6.803, 2.85, 6.224], [4.504, 9.395, 6.589], [7.173, 8.201, 5.138], [5.532, 7.93, 3.407], [10.355, 10.569, 8.823], [6.101, 5.83, 9.592], [2.3, 3.332, 0.58], [8.016, 6.782, 3.067], [3.916, 2.029, 9.72], [1.694, 0.858, 10.622], [6.297, 1.689, 8.639], [3.947, 7.75, 8.561], [4.681, 3.689, 4.866], [8.72, 5.854, 10.029], [10.132, 1.639, 3.379], [6.37, 8.04, 7.44], [1.778, 2.554, 8.278], [7.635, 9.199, 2.387], [9.917, 2.704, 1.05], [4.51, 6.122, 6.179], [5.672, 0.264, 2.951], [9.521, 8.198, 5.707], [3.972, 1.239, 6.825], [6.784, 5.127, 1.464], [2.38, 4.756, 5.261], [2.334, 6.152, 0.697], [4.373, 9.51, 1.429], [5.322, 10.033, 9.007], [7.827, 10.626, 9.66], [3.729, 1.248, 1.398], [4.007, 4.009, 7.386], [8.888, 4.297, 2.842], [0.707, 7.962, 1.634], [0.876, 4.854, 7.35], [7.778, 3.888, 8.338], [4.48, 4.68, 0.353], [0.247, 3.215, 5.378], [1.049, 7.673, 6.951], [6.695, 2.45, 3.656], [7.826, 0.18, 4.599], [7.997, 1.059, 2.016], [6.002, 0.428, 0.334], [10.05, 10.823, 1.134], [2.313, 10.312, 7.738], [1.827, 1.606, 3.854], [8.6, 1.358, 7.623], [0.641, 3.806, 2.901], [1.609, 10.003, 2.822], [3.086, 7.73, 2.784], [2.58, 4.886, 9.338], [10.47, 5.331, 1.051], [6.83, 4.887, 4.28], [0.917, 7.988, 4.324]], "Si": [[4.916, 0.186, 1.55], [0.833, 4.69, 5.759], [10.221, 5.514, 10.304], [10.2, 4.047, 1.946], [9.604, 1.339, 1.875], [0.528, 2.553, 3.93], [7.098, 0.906, 3.423], [7.406, 2.494, 7.685], [2.903, 1.855, 0.13], [0.149, 7.458, 5.682], [3.88, 4.664, 5.863], [8.011, 8.041, 6.65], [5.738, 5.702, 0.363], [3.374, 10.621, 6.56], [1.289, 4.06, 8.648], [8.874, 10.739, 8.342], [6.276, 3.445, 4.818], [2.9, 4.754, 0.12], [1.583, 0.042, 4.27], [7.227, 8.128, 3.464], [7.598, 5.243, 2.891], [1.589, 8.345, 2.958], [4.527, 8.057, 2.101], [6.25, 0.372, 9.573], [1.356, 7.381, 0.234], [5.068, 8.776, 8.029]]}}, "run_times": ["melt and quench on the learned potential PET-MAD-S 1.6 (with VASP's single points, to correct its pressure), 6 runs (97 to 102 atoms): 6,519 to 8,057 s each on 4 vCPUs (AMD EPYC).", "r²SCAN+rVV10 relaxation in VASP, 6 runs (97 to 102 atoms): 221 to 612 s each on 16 vCPUs (AMD EPYC, Intel Xeon).", "r²SCAN response to a field in VASP, 4 runs (97 to 102 atoms): 657 to 1,527 s each on 16 vCPUs (AMD EPYC, Intel Xeon).", "r²SCAN response to a field in VASP (again, by damped steps, as the Born charges had missed their sum rule), 2 runs (99 to 102 atoms): 944 to 1,053 s each on 16 vCPUs (Intel Xeon).", "r²SCAN+rVV10 force constants in VASP, 4 runs (97 to 102 atoms): 409 to 1,266 s each on 16 vCPUs (AMD EPYC, Intel Xeon).", "r²SCAN+rVV10 elastic constants in VASP, 5 runs (97 to 102 atoms): 741 to 1,116 s each on 16 vCPUs (AMD EPYC, Intel Xeon).", "HSE06 levels in VASP, 4 runs (97 to 102 atoms): 117 to 222 s each on 16 vCPUs (AMD EPYC, Intel Xeon).", "r²SCAN optical spectrum in VASP, 4 runs (97 to 102 atoms): 531 to 661 s each on 16 vCPUs (AMD EPYC).", "r²SCAN+rVV10 elastic constants in VASP, with no result: 1,366 s on 16 vCPUs (AMD EPYC)."]}